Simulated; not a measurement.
{"formula": "RbK2AsCl6", "space_group": "R3", "property": "orbital make-up of the electronic states", "method": {"name": "r²SCAN+rVV10, with Löwdin's projections of the states", "program": "our DFT code", "known_error": "In our tests on 61 crystals, our DFT code and VASP agreed within 0.05 eV on a centre and 1 point on a share nine times in ten, but another choice of orbitals often changes a share by 10 to 60% of itself, and typically moves a centre by 0.1 eV, or by 0.3 for an early metal's d and 0.7 for a metal's p."}, "notes": ["Our DFT code projects the states on free atoms' orbitals, made orthogonal by Löwdin's method, and our own script averages over energy, so counts and shares are approximate.", "A shell's centre is the mean energy of the middle 80% of its filled states, over all its element's atoms, and its marks are the means around their 10% and 90% points. Its count includes its share of the bonds, so a formally empty shell has one too.", "Energies are from the valence-band top, and states are counted down to −17 eV. A shell may have gaps between its marks, so its centre is a mean and needn't be a level. Weight in a distant band can pull a mark far out, and the centre too.", "The shares of the highest filled and the lowest empty state are means over any states that are degenerate with them. Those within 0.3 eV can differ, since a flatter band nearby can outweigh that state.", "The rest of the states lies in shells that aren't named, such as most elements' outer s, or in no orbital, as between the atoms. Most metals' empty p shells aren't projected on, so their neighbours' counts and shares take in part of that weight.", "These states are calculated without spin–orbit coupling, which would split Rb 4p.", "The remaining notes are on the crystal's structure and ground state.", "The gap of a halide in r²SCAN+rVV10 is typically 25 to 35% too narrow, by our tests."], "structure": {"cell": {"a": 7.599, "c": 18.85}, "sites": [["Rb", "3a", 0, 0, 0], ["K", "3a", 0, 0, 0.2107], ["K", "3a", 0, 0, 0.7251], ["As", "3a", 0, 0, 0.5111], ["Cl", "9b", 0.0177, 0.7496, 0.5901], ["Cl", "9b", 0.0739, 0.3662, 0.1045]], "relaxed_in": "r²SCAN+rVV10", "starting_structure": "a calculated one from the Alexandria database"}, "values": {"filled_shells": {"Rb 4p": {"electrons_per_atom": 6.0, "centre_eV": -9.17, "lower_mark_eV": -9.4, "upper_mark_eV": -9.0}, "K 3p": {"electrons_per_atom": 6.0, "centre_eV": -11.96, "lower_mark_eV": -12.0, "upper_mark_eV": -11.9}, "As 4s": {"electrons_per_atom": 2.0, "centre_eV": -8.84, "lower_mark_eV": -14.8, "upper_mark_eV": -0.1}, "As 4p": {"electrons_per_atom": 2.2, "centre_eV": null, "lower_mark_eV": null, "upper_mark_eV": -3.8}, "Cl 3p": {"electrons_per_atom": 5.6, "centre_eV": -1.7, "lower_mark_eV": -3.5, "upper_mark_eV": -0.8}}, "shares_within_0.3_eV_of_the_valence_band_top_percent": {"Cl 3p": 78, "As 4s": 19, "the rest": 3}, "shares_within_0.3_eV_of_the_conduction_band_bottom_percent": {"As 4p": 56, "Cl 3p": 29, "the rest": 15}, "shares_of_the_highest_filled_state_percent": {"Cl 3p": 79, "As 4s": 19, "the rest": 2}, "shares_of_the_lowest_empty_state_percent": {"As 4p": 53, "Cl 3p": 24, "the rest": 22}}, "ground_state": {"method": "r²SCAN+rVV10", "program": "our DFT code", "energy_above_hull_meV_per_atom": 69, "magnetic_order": "none"}, "notes_on_the_results": {"notes": ["Part of As 4p lies far down, among the s bands, which pull its lower mark down to −14.2 eV, and can pull its centre too, which comes out at −4.97 eV, so neither is given as a value.", "The highest energy at which Rb 4p holds most of the states is −8.92 eV, and the next band begins 4.90 eV above that. The highest energy at which K 3p holds most of the states is −11.87 eV, and the next band begins 2.10 eV above that."]}, "run_times": {"this_property": ["Our DFT code, r²SCAN+rVV10 single point with density of states (10 atoms, 4×4×4 k-mesh, 9×9×9 k-mesh for the density of states): 54 s on 16 vCPUs (Intel Xeon)."]}}